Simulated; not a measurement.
{"film": "amorphous In–Zn oxide (In:Zn = 1:3)", "defect": "one H in an oxygen vacancy", "method": "Plane-wave PAW DFT in VASP 6.6.1, with the potentials In_d, Ga_d_GW, Zn, O and H, at 450 eV, in a periodic amorphous cell of about 72 metal atoms, made self-consistent at the one k-point (¼, ¼, ¼). Each run begins with a rough one in PBEsol, which in a charged cell gives a BRMIX warning, as it starts from neutral atoms. Every run is a single point at a structure that r²SCAN relaxed in our DFT code, in a cell that a learned potential had quenched. A defect's structure is a minimum from a search about one site. It needn't be the lowest there, nor its charge the stable one. The cell has one defect for about 100 O, and a uniform background cancels any charge. Its O are matched to the perfect film's by the least movement, which also names any vacant site, and a distance from the defect is from the nearest of that site and its H. r²SCAN and LAK are meta-GGAs, and HSE06 is a screened hybrid. A quadrupole coupling, as NMR sees it, is C_Q = eQV_zz/h, where V_zz is the largest principal value in size of the electric field gradient at the nucleus, with the atoms at rest and no spin. η is that tensor's asymmetry, from 0 to 1, and near 1 the sign of C_Q means little. Q is 2.85783 for ²H, −25.58 for ¹⁷O, 772 for ¹¹⁵In, 107 for ⁷¹Ga and 122 for ⁶⁷Zn, in mb (Pyykkö, Mol. Phys. 116, 1328, 2018), the last good to 8%. The cores are frozen, so their polarisation is left out. The atoms described are any H, any hydroxyl's O, the nearest metal to any H on metal and, where electrons are trapped, the nearby metal or pair of metals whose spheres gain most s electrons in r²SCAN. Beside an H, those must also match the metals that hold the electrons in our DFT code. If that leaves no O or no metal, the most changed one is added, which is that within 4 Å whose 1s level the defect moves most, up or down. In, Ga and Zn count as bonded to O within 2.65, 2.35 and 2.5 Å, and to H within 2.45, 2.2 and 2.25, and H to O within 1.3.", "film's_making": "The film is modelled by 7 cubic, periodic and stoichiometric cells of 153 atoms, with no surface and no hydrogen of their own. A learned potential cooled each from a melt, at 30 K/ps from 1,900 to 700 K, at no pressure. Most compositions were cooled more slowly, but those like this one then tend to crystallise. 3 more of this film's cells were dropped for beginning to crystallise. r²SCAN relaxed the cells to zero pressure, though a cube keeps a shear stress of about 1 GPa, and aged them: it put a vacancy (neutral, and +2) or a proton at each O, or a hydride beside each metal atom, relaxed, undid that and relaxed again, and kept any form that was over 0.04 eV lower with no O–O or metal–metal bond. A wider search can still find lower ones. A sputtered or ALD film isn't made so, and its structure may differ.", "known_errors": "Against PySCF's r²SCAN with all electrons in 11 small molecules, the gradients at In, Ga and Zn were on average 10 to 12% too small with the usual potentials, and 2 to 4% with semicore ones, which free the next s and p shells. With either they were about 4% too small at O, and 3% too large at H. In four cells of amorphous InGaZnO₄, semicore potentials raised In's by 10%, Ga's by 9% and Zn's by 4%. No value here is corrected for that. In five defects' cells with the usual potentials, a cutoff of 600 eV or four k-points moved an element's in r²SCAN by under 1% on average. No larger cell was tried, and no second code has repeated a film.", "lab_check": "Against seven measured couplings of Zn, Ga and O in crystalline oxides and hydroxides, r²SCAN's median miss was 20%, which misses our bar of 15%, LAK's 20% and HSE06's 18%. r²SCAN's were 20 to 26% too small at three Ga, 43% at the one Zn, and up to 17% too large at three O. With semicore potentials, which we tried afterwards, its median miss was 18%. We found none at In or H, or in a film.", "series": "Quadrupole couplings: single H atoms in oxygen vacancies in amorphous In–Zn oxide (In:Zn = 1:3)", "cell": {"name": "cell 3, site 134", "atoms_with_no_defect": "In18 Zn54 O81", "side_Å": 12.39, "film's_density_g/cm³": 6.03}, "charge": "+1", "hydrogen_is": "H on metal", "metals_about_the_vacant_site_in_the_perfect_film": "InZn3", "atoms_within_4_Å_of_the_defect_or_described_below,_by_their_numbers_in_this_cell,_xyz_in_Å": "the vacant site: 0.45 -0.30 0.12; H 152: 0.00 0.00 0.00; Zn 48: 0.87 1.13 -1.00; In 12: -0.98 -0.02 1.58; Zn 51: 0.65 -1.89 -1.58; O 104: 1.47 -0.31 -2.16; O 82: 2.05 1.69 0.47; O 143: -0.61 -2.27 1.45; O 80: -2.37 1.09 0.31; Zn 50: 2.91 0.07 1.40; O 147: 1.92 -0.64 2.80; Zn 57: 0.98 -3.28 1.04; O 105: -0.06 1.42 2.89; O 151: 1.93 -3.10 -0.77; O 136: 3.78 -0.47 -0.23; O 97: 0.49 2.90 -1.75; O 115: -0.84 -2.98 -1.59; Zn 42: 1.47 2.25 2.20; Zn 68: -2.10 2.66 -0.82; Zn 45: -1.96 -2.92 0.09; Zn 61: -3.39 -0.03 -1.20; Zn 55: -1.48 0.47 -3.48; O 98: -3.42 -1.69 0.03; O 120: -2.40 -0.47 3.03; Zn 41: 3.41 -0.70 -2.45; O 74: -2.64 1.69 -2.39", "nuclei": [{"nucleus": "²H of atom 152", "is": "an H on metal", "neighbours_(and_how_many_O_each_metal_has)": "Zn at 1.74 Å (3 O), In at 1.86 Å (4 O); nearest O at 2.63 and 2.63 Å", "C_Q_MHz": {"r²SCAN": 0.061, "LAK": 0.064, "HSE06": 0.064}, "η": {"r²SCAN": 0.27, "LAK": 0.27, "HSE06": 0.27}}, {"nucleus": "¹⁷O of atom 147", "is": "the most changed O within 4 Å", "neighbours_(and_how_many_O_each_metal_has)": "Zn at 1.86 Å (4 O), Zn at 1.91 Å (4 O), Zn at 1.98 Å (4 O)", "from_the_defect_Å": 3.08, "in_the_perfect_film": "Zn at 1.91 Å (3 O), Zn at 2.01 Å (4 O), Zn at 2.08 Å (4 O), Zn at 2.11 Å (4 O), Zn at 2.47 Å (5 O)", "moved_from_there_Å": 0.37, "in_the_perfect_film_in_r²SCAN": {"C_Q_MHz": -4.02, "η": 0.88}, "C_Q_MHz": {"r²SCAN": -4.06, "LAK": -3.96, "HSE06": -4.15}, "η": {"r²SCAN": 0.77, "LAK": 0.72, "HSE06": 0.8}}, {"nucleus": "⁶⁷Zn of atom 48", "is": "the nearest metal to an H on metal", "neighbours": "O at 1.94, 1.96 and 1.97 Å; H at 1.74 Å; nearest metal Zn at 3.03 Å", "from_the_defect_Å": 1.74, "in_the_perfect_film": "O at 1.94, 1.96, 1.99 and 2.03 Å; nearest metal Zn at 2.90 Å", "moved_from_there_Å": 0.16, "in_the_perfect_film_in_r²SCAN": {"C_Q_MHz": 34.5, "η": 0.37}, "C_Q_MHz": {"r²SCAN": 22.8, "LAK": 23.1, "HSE06": 23.2}, "η": {"r²SCAN": 0.51, "LAK": 0.5, "HSE06": 0.53}}], "other_atoms_within_4_Å": {"columns": "the atom (and its neighbours), its distance from the defect in Å, C_Q in MHz in the perfect film in r²SCAN, the same here in r²SCAN, LAK and HSE06, and η here in r²SCAN", "rows": ["In 12 (4 O and 1 H, was 5 O) 1.86 -272 -274 -274 -286 0.24", "Zn 51 (3 O, was 4 O) 2.33 -25.9 51.9 52.7 52.9 0.55", "O 104 (Zn4) 2.49 2.66 2.93 2.86 2.97 0.28", "O 82 (Zn4) 2.58 1.89 -1.95 -1.89 -2.02 0.55", "O 143 (InZn3) 2.60 1.91 -1.85 -1.71 -1.96 0.90", "O 80 (In2Zn2) 2.63 -1.95 -1.96 -1.81 -2.09 0.68", "Zn 50 (4 O, was 3 O) 2.80 45.5 -35.1 -35.5 -37.0 0.67", "Zn 57 (4 O) 3.16 23.1 22.0 22.5 22.5 0.93", "O 105 (In2Zn2) 3.22 2.72 -2.83 -2.67 -3.04 0.65", "O 151 (InZn4) 3.29 1.84 1.92 1.82 1.97 0.24", "O 136 (In2Zn2) 3.35 -2.71 3.07 2.99 3.11 0.19", "O 97 (Zn4) 3.42 3.35 3.48 3.32 3.57 0.84", "O 115 (Zn4) 3.43 1.96 -1.76 -1.69 -1.82 0.80", "Zn 42 (4 O) 3.45 21.4 38.0 38.7 38.7 0.51", "Zn 68 (4 O) 3.49 28.9 28.9 29.4 29.7 0.69", "Zn 45 (4 O) 3.51 15.4 17.7 18.2 18.1 0.57", "Zn 61 (5 O) 3.60 12.4 13.0 13.3 13.0 0.38", "Zn 55 (4 O) 3.81 49.0 51.0 52.1 51.2 0.18", "O 98 (Zn4) 3.81 1.54 1.36 1.30 1.41 0.80", "O 120 (In2Zn) 3.89 4.05 3.83 3.52 4.08 0.94", "Zn 41 (5 O) 3.94 19.1 15.5 16.0 16.1 0.87", "O 74 (InZn3) 3.94 2.65 2.92 2.78 3.05 0.64"]}, "run_times": ["r²SCAN ground state, with core levels and field gradients, in VASP, 2 runs (153 atoms): 362 to 515 s each on 16 vCPUs (AMD EPYC, Intel Xeon).", "LAK ground state, with core levels and field gradients, in VASP (153 atoms): 544 s on 16 vCPUs (AMD EPYC).", "HSE06 ground state, with core levels and field gradients, in VASP (153 atoms): 2,401 s on 16 vCPUs (Intel Xeon)."]}